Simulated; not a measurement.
{"formula": "KFeRhSe3", "space_group": "P-1", "property": "refractive index and optical absorption", "method": {"name": "r²SCAN by independent particles, moved to HSE06's gap, without excitons, local fields, phonons or spin–orbit coupling", "program": "dft", "known_error": "We have no test on magnets, and in our tests on 54 other crystals with direct gaps over 1.2 eV, it missed the refractive index measured below the gap by 3% on average."}, "notes": ["HSE06 can open a false gap in a magnetic chalcogenide, pnictide or intermetallic compound of V, Cr, Fe, Co or Ni that is really a metal, or make a real gap far too wide: in one of our tests three times the measured one.", "The onsets share the error of HSE06's gap. In our tests on 44 magnetic insulators of 3d metals, HSE06 missed the measured gap, mostly an edge of absorption, by 0.7 eV on average, and was usually too wide.", "The remaining notes are on the crystal's structure and ground state.", "A non-collinear magnetic order, of which none was calculated, may be lower.", "r²SCAN's large moments can open a gap in a chalcogenide or pnictide of Fe, Co or Ni that is really a metal, as FeSe is, though a real gap may also be over twice as wide.", "r²SCAN can choose the wrong magnetic order, or give one to a crystal that really has none."], "caution": "Some of these results are doubtful; see the notes after them.", "structure": {"cell": {"a": 3.821, "b": 8.394, "c": 9.502, "alpha": 112.98, "beta": 91.46, "gamma": 90.77}, "sites": [["K", "2i", 0.245, 0.2767, 0.2545], ["Fe", "2i", 0.2835, 0.4135, 0.9029], ["Rh", "2i", 0.2348, 0.8289, 0.3473], ["Se", "2i", 0.2207, 0.7354, 0.0507], ["Se", "2i", 0.2567, 0.9686, 0.6299], ["Se", "2i", 0.2669, 0.3702, 0.6389]], "relaxed_in": "r²SCAN", "starting_structure": "a calculated one from the Alexandria database"}, "values": {"refractive_index_at_long_wavelengths": 3.02, "electronic_permittivity": 9.12, "refractive_index_at_589_nm": 2.96, "refractive_index_at_589_nm_by_polarisation": {"at 47° from c": 3.06, "at 20° from b": 2.82, "at 21° from a": 3.55}, "birefringence_at_long_wavelengths": 0.808, "birefringence_at_589_nm": 0.729, "abbe_number": null, "onset_of_direct_absorption_at_1_per_μm_eV": 1.61, "onset_above_band_gap_eV": 0.31, "onset_of_direct_absorption_at_10_per_μm_eV": 1.78, "direct_absorption_at_589_nm_per_μm": 24, "efficiency_of_an_ideal_solar_cell_0.5_μm_thick_by_direct_absorption_percent": 22.8}, "ground_state": {"method": "r²SCAN", "program": "dft", "energy_above_hull_meV_per_atom": 17, "magnetic_order": "antiferromagnetic"}, "notes_on_the_results": {"notes": ["Every transition is moved up by 1.02 eV, which makes the least direct gap 1.61 eV, as in HSE06. The band gap in HSE06 is 1.30 eV, and without phonons nothing is absorbed between the two.", "The transition across r²SCAN's least direct gap is weak: its Kane energy 2|p|²/m is 0.05 eV, as a mean over polarisations. The first transition at that point whose mean Kane energy is 1 eV or more lies 1.93 eV higher.", "The polarisations' onsets lie close together: their spread, from where one reaches 1 per μm to where all do, is 0.06 eV.", "Up to 9 eV, the mean ε₂, smoothed by 0.1 eV, has peaks of 6.6 at 2.0 eV, 11 at 3.4 eV and 6.0 at 7.0 eV.", "Light of 589 nm lies above the direct gap, so the index there is the real part of a complex one, which we haven't tested and which can change fast with the wavelength. The mean index doesn't rise from 656 nm to 486, where it is 3.54 and 3.27, so it has no Abbe number.", "Sunlight (AM1.5G) offers 35.8 mA/cm² above the band gap of 1.30 eV, of which a film 500 nm thick on a mirror, with no reflection at its front, absorbs 25.0 by direct transitions. With only the radiative loss of a perfect absorber with that gap, a film's efficiency would be 22.8%. With so indirect a gap a real film also absorbs with a phonon's help, as silicon does, and could be far more efficient. That is as uncertain as the absorption near the edge.", "The shift exceeds the gap that it corrects, so the strength of the absorption near the edge is uncertain. Where that absorption is strong, the index is uncertain too, even at long wavelengths. In a magnet one shift for all transitions is crude, and those within an ion's own shell, which colour many such crystals, are missing.", "The remaining notes are on the crystal's structure and ground state.", "The crystal's relaxation began in space group P2_1/m with 12 atoms in the primitive cell, and didn't keep that symmetry.", "Against the structure on which the magnetic orders were first compared, the lowest one's relaxation strains the crystal by up to 2.0% and shifts atoms by up to 0.14 Å."]}, "run_times": {"this_property": ["HSE06 single point with band energies (24 atoms, 18 k-points, bands at 8 k-points, spin-polarised): 1.8 min on 32 vCPUs (Intel Xeon).", "r²SCAN single point with independent-particle optics (24 atoms, 72 k-points, 324 bands, k·p interpolation between the k-points, spin-polarised): 8.1 min on 16 vCPUs (Intel Xeon).", "r²SCAN single point with independent-particle optics (24 atoms, 72 k-points, 1 k-point for the optics, 75 empty bands, spin-polarised): 85 s on 16 vCPUs (AMD EPYC).", "Together these used 3.5 vCPU-hours."]}}